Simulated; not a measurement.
{"formula": "Mg2(PO4)(OH)·3H2O", "space_group": "P2_1/c", "property": "relaxed structure and formation energy", "method": {"name": "r²SCAN", "program": "dft", "known_error": "On oxides and halides in our tests, it missed measured formation enthalpies by 0.07 eV per atom and volumes by 1% on average. Its competing phases and elements may have used any of our builds. Put on one zero, their energies agreed within 0.13 meV per atom in nine of ten, but about one magnetic run in fifty ended in another state."}, "notes": ["The hull is built from a list of measured and predicted phases of these elements, in the same method. Most of those were relaxed by a learned potential and then loosely by DFT, which in a few left the potential's cell as it was.", "The formation energy leaves out zero-point energy, which matters with so much hydrogen.", "A label such as Mg1 counts that element's sites, in the structure's order.", "The formation energy is relative to hcp Mg, H₂ molecules, black P (measured enthalpies usually start from red P or else from white P, which lies higher) and O₂ molecules.", "Our list of phases has no other structure of this formula, so none was compared.", "The gap in r²SCAN is typically 20 to 30% too narrow, by our tests."], "values": {"formation_energy_eV_per_atom": -1.83, "energy_above_hull_meV_per_atom": 0, "cohesive_energy_eV_per_atom": 4.38, "band_gap_eV": 5.87, "gap_is_direct": true, "least_direct_gap_eV": 5.87, "density_g_per_cm3": 2.33, "volume_Å3_per_atom": 8.51, "magnetic_order": "none", "dimensions_of_bonding": 3, "is_polar": false, "nearest_neighbours_Å": {"H–O": 0.96, "P–O": 1.54, "Mg–O": 2.04}, "neighbours": {"Mg1 and Mg2": "6 O at 2.04 to 2.25 Å [MgO₆ octahedron, uneven bonds, angles 79 to 101°]", "H1 and H3": "1 O at 1.00 Å, facing 1 O at 1.66 to 1.67 Å (O–H···O 164 to 171°)", "H2, H4, H5 and H7": "1 O at 0.97 to 0.98 Å, facing 1 O at 1.79 to 1.91 Å (O–H···O 151 to 160°)", "H6": "1 O at 0.96 Å, facing 1 O at 2.43 Å (O–H···O 132°)", "P": "4 O (1 at 1.54 and 3 at 1.55 Å)", "O1": "2 H at 1.00 Å (102° apart) and 2 Mg at 2.20 and 2.25 Å (Mg–O–Mg 95°)", "O2 and O7": "2 H at 0.97 to 0.98 Å (104 to 108° apart) and 1 Mg at 2.05 to 2.06 Å", "O3, O5 and O8": "1 P at 1.55 Å and 1 Mg at 2.04 to 2.08 Å", "O4": "1 H at 0.96 Å and 3 Mg (1 at 2.04, 1 at 2.05 and 1 at 2.07 Å)", "O6": "1 P at 1.54 Å and 2 Mg at 2.10 and 2.11 Å"}, "shortest_distances_of_other_pairs_Å": {"Mg–Mg": 3.04}, "lowest_mixture_of_other_formulas": [{"formula": "Mg3(PO4)2·8H2O", "space_group": "C2/c", "share_of_atoms": 0.771, "formation_energy_eV_per_atom": -1.695, "structure_is_from": "the Materials Project"}, {"formula": "Mg7(PO4)2(OH)8", "space_group": "P2_1/c", "share_of_atoms": 0.229, "formation_energy_eV_per_atom": -2.275, "structure_is_from": "the Materials Project"}], "energy_above_that_mixture_meV_per_atom": -2}, "measured": ["Measured at an unlisted temperature: a = 4.731 Å, b = 12.934 Å, c = 10.479 Å and β = 105.05° (Morrison et al., Acta Crystallographica E, 2012; COD 2233662). The relaxed volume is 1.1% smaller. In the measured cell, the relaxed fractional coordinates put every atom but H within 0.06 Å of its measured place, and every H within 0.25 Å. A measured place of H is often rough, above all where it was found with X-rays, which hardly see H and put it too near the atom that it is bonded to.", "Measured: volume 8.60 Å³/atom (293 K, diffraction)."], "structure": {"cell": {"a": 4.704, "b": 12.91, "c": 10.42, "beta": 104.59}, "sites": [["Mg", "4e", 0.051, 0.0103, 0.1552], ["Mg", "4e", 0.0609, 0.7111, 0.5013], ["H", "4e", -0.0107, 0.1811, 0.7574], ["H", "4e", 0.0491, 0.1117, 0.4143], ["H", "4e", 0.3146, 0.1813, 0.84], ["H", "4e", 0.3436, 0.1708, 0.4537], ["H", "4e", 0.3849, 0.6059, 0.8526], ["H", "4e", 0.4337, 0.5653, 0.5251], ["H", "4e", 0.4432, 0.0083, 0.6796], ["P", "4e", 0.4011, 0.6776, 0.2765], ["O", "4e", 0.1226, 0.1469, 0.8357], ["O", "4e", 0.1692, 0.1552, 0.4851], ["O", "4e", 0.2089, 0.5797, 0.2389], ["O", "4e", 0.2259, 0.5639, 0.5166], ["O", "4e", 0.2603, 0.7461, 0.8572], ["O", "4e", 0.2898, 0.1465, 0.142], ["O", "4e", 0.3619, 0.5346, 0.8212], ["O", "4e", 0.4162, 0.7326, 0.1464]], "relaxed_in": "r²SCAN", "before_relaxation": {"source": "a measured one from the Crystallography Open Database", "space_group": "P2_1/c", "cell": {"a": 4.731, "b": 12.934, "c": 10.479, "beta": 105.05}, "sites": [["Mg", "4e", 0.0483, 0.0119, 0.1542], ["Mg", "4e", 0.0657, 0.7117, 0.5033], ["H", "4e", 0.005, 0.1736, 0.7655], ["H", "4e", 0.068, 0.116, 0.4269], ["H", "4e", 0.298, 0.177, 0.84], ["H", "4e", 0.312, 0.1678, 0.468], ["H", "4e", 0.371, 0.591, 0.853], ["H", "4e", 0.419, 0.5627, 0.5319], ["H", "4e", 0.464, 0.0108, 0.6772], ["P", "4e", 0.4043, 0.6786, 0.2803], ["O", "4e", 0.124, 0.1462, 0.8346], ["O", "4e", 0.1632, 0.1541, 0.4859], ["O", "4e", 0.2139, 0.5808, 0.2438], ["O", "4e", 0.2248, 0.5641, 0.5198], ["O", "4e", 0.2671, 0.7461, 0.8616], ["O", "4e", 0.2857, 0.1479, 0.1401], ["O", "4e", 0.3589, 0.5319, 0.8221], ["O", "4e", 0.4148, 0.7335, 0.1508]]}}, "notes_on_the_results": {"notes": ["DFT reaches this structure both by itself and after a learned potential has taken the relaxation's first steps. No distortion of lower symmetry was looked for, except any that an order of spins or orbitals brings, so the crystal may be unstable against one.", "Through its 6 O, Mg1 shares edges with 3 Mg, and corners with 2 P. Through its 6 O, Mg2 shares edges with 2 Mg, and corners with 3 P. Through its 4 O, P shares corners with 5 Mg.", "The relaxed crystal is itself among the listed phases, one from the Materials Project, and the Materials Project or the COD lists a sample in its space group.", "No moments survive from a start with parallel spins.", "The band gap is direct, at Γ."]}, "run_times": {"relaxation_and_ground_state": ["The learned potential PET-MAD, first guess at the structure, which DFT may not use (72 atoms): 25 s on 4 vCPUs (AMD EPYC).", "r²SCAN single point, 3 runs (72 atoms): from 15 s (20 k-points, spin-polarised) to 22 s (81 k-points) on 16 vCPUs (AMD EPYC), summing to 53 s.", "r²SCAN relaxation, 2 runs (72 atoms): 15 s (20 k-points, 5 steps) and 18 s (12 k-points, 8 steps) on 16 vCPUs (AMD EPYC).", "r²SCAN single point with band energies, 2 runs (72 atoms, 20 k-points): 10 s (bands at 5 k-points) and 26 s (bands at 57 k-points) on 16 vCPUs (AMD EPYC).", "Together these used 34 vCPU-minutes."]}}